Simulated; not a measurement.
{"material": "amorphous Ta₀.₇La₀.₃O₂.₂ on Si", "family": "amorphous insulators on silicon, germanium and other cubic channels", "design": {"channel": "Si", "host": "Ta", "guest": "La", "share": 0.3, "nitrogen": 0}, "what": "one periodic stack of amorphous Ta₀.₇La₀.₃O₂.₂ and Si(001), with two interfaces", "formula": "La10Ta24O91Si88", "method": "A stack is periodic, with two abrupt interfaces on Si(001), and has no native oxide, interlayer, hydrogen or fixed charge. The insulator has just enough extra anions to take the electrons of the faces' cut bonds. The insulator was melted and quenched between the faces by the learned potential PET-MAD, with every mass set to 25 u, under restraints that keep the channel whole, its back bonds free of anions, the anions apart and the film unpolarised. Then r²SCAN relaxed it for up to about eight steps at one k-point, with the channel's inner planes held, and lined up the two sides by the potentials at their atoms. The insulator's edges are medians over 6 cells of the glass alone, which PET-MAD quenched and r²SCAN relaxed. They are from PBE0 with 1/ε∞ of exact exchange, in one snapshot of PET-MAD's zero-point and 300 K vibrations. The channel's edges are HSE06's at r²SCAN's lattice, with the valence edge raised as spin–orbit coupling raises r²SCAN's. The code is our DFT code, but for the channel's lattice and spin–orbit shift and the glass's ε∞, which are VASP's.", "check_against_measurements": {"summary": "This method failed its check, against internal photoemission from one group on 12 channels and photoemission from seven groups on silicon. Between channels, a change in the insulator's conduction edge over the channel's valence edge was 0.68 eV off (root mean square), where 0.5 was allowed and predicting no change gives 0.70. A change of insulator was 0.69 eV off for electrons, against 0.64, and 0.87 for holes, against 0.92. Without silica, both were about twice as far off as predicting no change. Against internal photoemission, the conduction edges of insulators other than silica lay 0.5 eV too low on silicon, on average, and 0.5 eV too high on germanium. Barriers for holes were 0.7 eV too high on average, and Al₂O₃'s and HfO₂'s on silicon 0.9 to 2.3 eV too high. Nine of the alloy channels weren't compared, SiGe among them. The channel's gap, which the barrier for electrons subtracts, is unchecked, as are the density, the permittivity and the bonds.", "properties": {}}, "caveats": ["The potential feels no long-range field, and it sets where the ions near the interface end up, and so the interface's dipole. Melting eight pairs again in r²SCAN moved their mean barriers by up to 0.7 eV, and the standard errors leave that out.", "A stack has a gap if r²SCAN gives it over 0.3 eV at its one k-point. The others are averaged in, and the mean is unsound if they are the majority.", "By our own rule, a cell is partly crystallised if its cations' strongest Bragg peak is over half a perfect crystal's. Glassy ones have 0.15 to 0.4 of it, and some lie between.", "The hybrid's gaps of these glasses can miss those of real films by about 2 eV either way. Silica's is 9.9 eV against a measured 8.9 (Afanas'ev and Stesmans, 2000)."], "against_photoemission": "This very pair wasn't compared. In the check's Ta₂O₅ on Si, the barrier for holes is 0.53 eV above one group's measured value. This design may miss by another amount.", "this_stack": {"electron_barrier_ev": 1.167, "hole_barrier_ev": 3.439, "r2scan_gap_at_one_k_point_ev": 1.28}, "mean_of_all_stacks": {"electron_barrier_ev": 1.261, "hole_barrier_ev": 3.346, "percent_with_a_gap": 100.0}, "partly_crystallised": false, "strongest_bragg_peak_of_the_cations": 0.248, "mean_atom_of_the_channel_faces": {"bonds_to_insulator_anions": 2.062, "bonds_to_insulator_cations": 0.0, "bonds_along_the_face": 0.0, "share_with_under_four_bonds": 0.0}, "largest_force_left_ev_angstrom": 0.172, "quench_ps": 14.1, "structure_from_learned_potential": {"lattice_angstrom": [[10.88, 0.0, 0.0], [0.0, 10.88, 0.0], [0.0, 0.0, 31.955]], "sites_fractional": [["Si", 0.9737, 0.9837, 0.4279], ["Si", 0.2693, 0.2763, 0.4285], ["Si", 0.9698, 0.4911, 0.4226], ["Si", 0.2687, 0.7737, 0.4222], ["Si", 0.4693, 0.9869, 0.4285], ["Si", 0.7671, 0.2775, 0.43], ["Si", 0.4782, 0.48, 0.4259], ["Si", 0.7723, 0.7734, 0.4259], ["Si", 0.1238, 0.3805, 0.3857], ["Si", 0.3686, 0.1284, 0.3845], ["Si", 0.1208, 0.8819, 0.3838], ["Si", 0.3764, 0.6262, 0.383], ["Si", 0.6242, 0.3753, 0.3846], ["Si", 0.8687, 0.1288, 0.3862], ["Si", 0.6221, 0.8823, 0.3868], ["Si", 0.869, 0.6319, 0.3803], ["Si", 0.0009, 0.249, 0.3427], ["Si", 0.2473, 0.0034, 0.3407], ["Si", 0.0024, 0.752, 0.3402], ["Si", 0.2491, 0.5012, 0.3411], ["Si", 0.5, 0.249, 0.3416], ["Si", 0.7475, 0.0028, 0.342], ["Si", 0.5048, 0.7518, 0.3417], ["Si", 0.7456, 0.5004, 0.3402], ["Si", 0.125, 0.125, 0.2979], ["Si", 0.375, 0.375, 0.2979], ["Si", 0.125, 0.625, 0.2979], ["Si", 0.375, 0.875, 0.2979], ["Si", 0.625, 0.125, 0.2979], ["Si", 0.875, 0.375, 0.2979], ["Si", 0.625, 0.625, 0.2979], ["Si", 0.875, 0.875, 0.2979], ["Si", 0.0, 0.0, 0.2554], ["Si", 0.25, 0.25, 0.2554], ["Si", 0.0, 0.5, 0.2554], ["Si", 0.25, 0.75, 0.2554], ["Si", 0.5, 0.0, 0.2554], ["Si", 0.75, 0.25, 0.2554], ["Si", 0.5, 0.5, 0.2554], ["Si", 0.75, 0.75, 0.2554], ["Si", 0.125, 0.375, 0.2128], ["Si", 0.375, 0.125, 0.2128], ["Si", 0.125, 0.875, 0.2128], ["Si", 0.375, 0.625, 0.2128], ["Si", 0.625, 0.375, 0.2128], ["Si", 0.875, 0.125, 0.2128], ["Si", 0.625, 0.875, 0.2128], ["Si", 0.875, 0.625, 0.2128], ["Si", 0.0, 0.25, 0.1702], ["Si", 0.25, 0.0, 0.1702], ["Si", 0.0, 0.75, 0.1702], ["Si", 0.25, 0.5, 0.1702], ["Si", 0.5, 0.25, 0.1702], ["Si", 0.75, 0.0, 0.1702], ["Si", 0.5, 0.75, 0.1702], ["Si", 0.75, 0.5, 0.1702], ["Si", 0.125, 0.125, 0.1277], ["Si", 0.375, 0.375, 0.1277], ["Si", 0.125, 0.625, 0.1277], ["Si", 0.375, 0.875, 0.1277], ["Si", 0.625, 0.125, 0.1277], ["Si", 0.875, 0.375, 0.1277], ["Si", 0.625, 0.625, 0.1277], ["Si", 0.875, 0.875, 0.1277], ["Si", 0.0093, 0.9904, 0.0857], ["Si", 0.2495, 0.2478, 0.0852], ["Si", 0.9998, 0.5029, 0.086], ["Si", 0.2585, 0.7421, 0.0877], ["Si", 0.4993, 0.0044, 0.0816], ["Si", 0.7526, 0.2429, 0.084], ["Si", 0.504, 0.4971, 0.0845], ["Si", 0.7483, 0.755, 0.082], ["Si", 0.1436, 0.3935, 0.0463], ["Si", 0.3607, 0.121, 0.0379], ["Si", 0.1337, 0.8559, 0.0452], ["Si", 0.3829, 0.6284, 0.043], ["Si", 0.6166, 0.362, 0.0413], ["Si", 0.8968, 0.1224, 0.044], ["Si", 0.6314, 0.8879, 0.0362], ["Si", 0.874, 0.6232, 0.0412], ["Si", 0.0032, 0.283, 0.0082], ["Si", 0.2599, 0.9595, 0.9977], ["Si", 0.0393, 0.7072, 0.0019], ["Si", 0.2668, 0.5136, 0.9947], ["Si", 0.4531, 0.2772, 0.9974], ["Si", 0.7778, 0.015, 0.9954], ["Si", 0.4835, 0.7692, 0.9984], ["Si", 0.7714, 0.4646, 0.0045], ["O", 0.2835, 0.0291, 0.6431], ["O", 0.3886, 0.8174, 0.7787], ["O", 0.7175, 0.6992, 0.4658], ["O", 0.9846, 0.2375, 0.539], ["O", 0.424, 0.8721, 0.6923], ["O", 0.0244, 0.8685, 0.88], ["Ta", 0.2802, 0.1933, 0.6215], ["Ta", 0.6087, 0.6439, 0.5098], ["O", 0.0423, 0.5371, 0.8326], ["O", 0.4066, 0.6008, 0.8503], ["O", 0.6986, 0.3132, 0.8916], ["O", 0.4954, 0.0476, 0.4729], ["O", 0.4071, 0.1348, 0.5796], ["O", 0.6502, 0.8962, 0.7386], ["Ta", 0.0107, 0.9501, 0.9304], ["O", 0.106, 0.8436, 0.6219], ["Ta", 0.2568, 0.854, 0.6477], ["Ta", 0.124, 0.6164, 0.505], ["O", 0.2296, 0.4906, 0.51], ["O", 0.8815, 0.3652, 0.9975], ["O", 0.8773, 0.8737, 0.4416], ["O", 0.3908, 0.3002, 0.6437], ["O", 0.4409, 0.7773, 0.8963], ["La", 0.5698, 0.4565, 0.8277], ["O", 0.313, 0.5799, 0.9466], ["O", 0.0631, 0.7137, 0.7601], ["O", 0.5468, 0.6933, 0.9591], ["Ta", 0.2741, 0.0953, 0.8384], ["La", 0.7854, 0.3345, 0.538], ["O", 0.2822, 0.5155, 0.5961], ["O", 0.2217, 0.2338, 0.4757], ["O", 0.8453, 0.3, 0.7746], ["O", 0.6169, 0.0295, 0.5588], ["Ta", 0.6558, 0.7849, 0.786], ["O", 0.3019, 0.6844, 0.656], ["O", 0.725, 0.4961, 0.9572], ["Ta", 0.3932, 0.6444, 0.5991], ["O", 0.8667, 0.6498, 0.902], ["O", 0.7205, 0.2472, 0.476], ["La", 0.747, 0.6198, 0.6189], ["O", 0.2319, 0.2363, 0.8018], ["O", 0.2804, 0.3087, 0.7234], ["O", 0.4623, 0.586, 0.5473], ["O", 0.1947, 0.8787, 0.7067], ["O", 0.5717, 0.0635, 0.6507], ["O", 0.0544, 0.1793, 0.7325], ["O", 0.2984, 0.9295, 0.8572], ["O", 0.4046, 0.0812, 0.7371], ["La", 0.0893, 0.6106, 0.904], ["O", 0.1367, 0.2494, 0.6532], ["O", 0.633, 0.0334, 0.895], ["O", 0.5581, 0.7944, 0.5261], ["O", 0.856, 0.7759, 0.5784], ["O", 0.977, 0.6225, 0.6302], ["O", 0.8757, 0.3824, 0.4378], ["La", 0.0064, 0.8718, 0.8059], ["O", 0.519, 0.5907, 0.6327], ["Ta", 0.0735, 0.2783, 0.9053], ["Ta", 0.1525, 0.594, 0.7846], ["O", 0.1702, 0.4776, 0.6783], ["O", 0.5284, 0.5301, 0.4708], ["O", 0.4306, 0.1399, 0.8225], ["Ta", 0.0124, 0.729, 0.5863], ["O", 0.9388, 0.4134, 0.9097], ["O", 0.2947, 0.5615, 0.7564], ["O", 0.3607, 0.39, 0.9872], ["Ta", 0.1055, 0.3448, 0.7065], ["O", 0.073, 0.2547, 0.9642], ["O", 0.7482, 0.2013, 0.6111], ["O", 0.0239, 0.7749, 0.9568], ["O", 0.582, 0.2996, 0.5613], ["O", 0.5599, 0.8296, 0.8323], ["O", 0.805, 0.7863, 0.812], ["O", 0.4904, 0.3511, 0.7693], ["O", 0.1229, 0.5876, 0.9856], ["O", 0.0035, 0.563, 0.4655], ["O", 0.3758, 0.8696, 0.9834], ["O", 0.2063, 0.997, 0.7866], ["O", 0.165, 0.986, 0.9582], ["Ta", 0.7888, 0.4995, 0.9017], ["O", 0.1734, 0.4112, 0.9009], ["Ta", 0.3131, 0.9322, 0.7439], ["O", 0.0021, 0.2742, 0.8456], ["O", 0.8826, 0.0193, 0.7743], ["Ta", 0.8899, 0.16, 0.7432], ["La", 0.4154, 0.9557, 0.5318], ["O", 0.7937, 0.1613, 0.695], ["Ta", 0.792, 0.3128, 0.6554], ["O", 0.9752, 0.1045, 0.9104], ["La", 0.67, 0.8133, 0.9016], ["Ta", 0.5829, 0.1483, 0.5943], ["Ta", 0.1073, 0.149, 0.5122], ["La", 0.0746, 0.43, 0.6067], ["O", 0.2078, 0.7109, 0.4626], ["O", 0.7997, 0.4668, 0.8367], ["O", 0.3653, 0.8236, 0.5968], ["O", 0.2071, 0.7105, 0.8302], ["Ta", 0.376, 0.7784, 0.8409], ["O", 0.7264, 0.1385, 0.9701], ["O", 0.3696, 0.8739, 0.4402], ["O", 0.9397, 0.3632, 0.6867], ["O", 0.6624, 0.808, 0.6526], ["O", 0.4932, 0.2174, 0.9516], ["O", 0.4791, 0.4297, 0.8983], ["O", 0.6693, 0.4113, 0.6708], ["La", 0.3863, 0.3744, 0.5373], ["Ta", 0.586, 0.9216, 0.6829], ["O", 0.2141, 0.2744, 0.5722], ["O", 0.8496, 0.4146, 0.6094], ["Ta", 0.4558, 0.5888, 0.9116], ["O", 0.0282, 0.0529, 0.4699], ["O", 0.2069, 0.1662, 0.8857], ["Ta", 0.9447, 0.398, 0.8133], ["O", 0.8424, 0.9327, 0.9573], ["O", 0.1928, 0.0347, 0.5402], ["O", 0.0618, 0.435, 0.7632], ["O", 0.1427, 0.7542, 0.5423], ["O", 0.3798, 0.373, 0.4424], ["La", 0.3859, 0.4918, 0.6902], ["O", 0.6355, 0.6028, 0.8852], ["Ta", 0.3716, 0.2328, 0.7665], ["O", 0.0115, 0.5692, 0.5515], ["O", 0.6142, 0.6259, 0.7773], ["O", 0.7137, 0.5599, 0.5459], ["Ta", 0.638, 0.1807, 0.922]]}, "structure_after_r2scan": {"lattice_angstrom": [[10.88, 0.0, 0.0], [0.0, 10.88, 0.0], [0.0, 0.0, 31.955]], "sites_fractional": [["Si", 0.9735, 0.9859, 0.4282], ["Si", 0.2676, 0.2745, 0.4268], ["Si", 0.9671, 0.4913, 0.4203], ["Si", 0.2719, 0.7684, 0.4239], ["Si", 0.467, 0.9896, 0.4279], ["Si", 0.7689, 0.2772, 0.4281], ["Si", 0.4786, 0.4773, 0.4229], ["Si", 0.7708, 0.7767, 0.4273], ["Si", 0.1218, 0.3799, 0.385], ["Si", 0.3669, 0.1273, 0.3834], ["Si", 0.1208, 0.8777, 0.3862], ["Si", 0.3768, 0.6263, 0.3822], ["Si", 0.6244, 0.3722, 0.3832], ["Si", 0.8705, 0.1282, 0.3855], ["Si", 0.6215, 0.8842, 0.3876], ["Si", 0.8641, 0.6339, 0.3804], ["Si", 0.0007, 0.2486, 0.3418], ["Si", 0.2448, 0.9996, 0.3409], ["Si", 0.0016, 0.7517, 0.3406], ["Si", 0.2488, 0.5006, 0.3407], ["Si", 0.4989, 0.2475, 0.3407], ["Si", 0.7476, 0.0022, 0.3418], ["Si", 0.5057, 0.7531, 0.3415], ["Si", 0.7448, 0.5003, 0.3397], ["Si", 0.125, 0.125, 0.2979], ["Si", 0.375, 0.375, 0.2979], ["Si", 0.125, 0.625, 0.2979], ["Si", 0.375, 0.875, 0.2979], ["Si", 0.625, 0.125, 0.2979], ["Si", 0.875, 0.375, 0.2979], ["Si", 0.625, 0.625, 0.2979], ["Si", 0.875, 0.875, 0.2979], ["Si", 0.0, 0.0, 0.2554], ["Si", 0.25, 0.25, 0.2554], ["Si", 0.0, 0.5, 0.2554], ["Si", 0.25, 0.75, 0.2554], ["Si", 0.5, 0.0, 0.2554], ["Si", 0.75, 0.25, 0.2554], ["Si", 0.5, 0.5, 0.2554], ["Si", 0.75, 0.75, 0.2554], ["Si", 0.125, 0.375, 0.2128], ["Si", 0.375, 0.125, 0.2128], ["Si", 0.125, 0.875, 0.2128], ["Si", 0.375, 0.625, 0.2128], ["Si", 0.625, 0.375, 0.2128], ["Si", 0.875, 0.125, 0.2128], ["Si", 0.625, 0.875, 0.2128], ["Si", 0.875, 0.625, 0.2128], ["Si", 0.0, 0.25, 0.1702], ["Si", 0.25, 0.0, 0.1702], ["Si", 0.0, 0.75, 0.1702], ["Si", 0.25, 0.5, 0.1702], ["Si", 0.5, 0.25, 0.1702], ["Si", 0.75, 0.0, 0.1702], ["Si", 0.5, 0.75, 0.1702], ["Si", 0.75, 0.5, 0.1702], ["Si", 0.125, 0.125, 0.1277], ["Si", 0.375, 0.375, 0.1277], ["Si", 0.125, 0.625, 0.1277], ["Si", 0.375, 0.875, 0.1277], ["Si", 0.625, 0.125, 0.1277], ["Si", 0.875, 0.375, 0.1277], ["Si", 0.625, 0.625, 0.1277], ["Si", 0.875, 0.875, 0.1277], ["Si", 0.0093, 0.9901, 0.0857], ["Si", 0.2498, 0.2469, 0.0852], ["Si", 0.0005, 0.5022, 0.0861], ["Si", 0.2592, 0.7414, 0.0874], ["Si", 0.5, 0.0024, 0.0815], ["Si", 0.7524, 0.2424, 0.0837], ["Si", 0.5042, 0.4967, 0.0843], ["Si", 0.7488, 0.7543, 0.082], ["Si", 0.1423, 0.3915, 0.046], ["Si", 0.3597, 0.1176, 0.0382], ["Si", 0.1321, 0.8546, 0.045], ["Si", 0.384, 0.6277, 0.0422], ["Si", 0.6165, 0.361, 0.0405], ["Si", 0.8973, 0.1211, 0.0434], ["Si", 0.6312, 0.8851, 0.0354], ["Si", 0.8745, 0.6226, 0.0412], ["Si", 0.0017, 0.2817, 0.0078], ["Si", 0.258, 0.9569, 0.9977], ["Si", 0.0393, 0.7051, 0.0016], ["Si", 0.2658, 0.51, 0.9956], ["Si", 0.4513, 0.2735, 0.9981], ["Si", 0.7775, 0.0119, 0.9959], ["Si", 0.4824, 0.7688, 0.9968], ["Si", 0.7724, 0.4645, 0.0047], ["O", 0.2717, 0.0224, 0.6439], ["O", 0.3986, 0.8213, 0.7775], ["O", 0.7148, 0.7072, 0.4686], ["O", 0.982, 0.2416, 0.5386], ["O", 0.4244, 0.8673, 0.6901], ["O", 0.0181, 0.869, 0.8789], ["Ta", 0.2696, 0.1791, 0.6176], ["Ta", 0.6047, 0.6355, 0.5092], ["O", 0.0447, 0.5236, 0.8289], ["O", 0.3985, 0.5984, 0.8466], ["O", 0.6962, 0.314, 0.8943], ["O", 0.4855, 0.0521, 0.4728], ["O", 0.3966, 0.107, 0.578], ["O", 0.6402, 0.9032, 0.7404], ["Ta", 0.0094, 0.9472, 0.9301], ["O", 0.0963, 0.8399, 0.6222], ["Ta", 0.2505, 0.845, 0.6458], ["Ta", 0.1197, 0.612, 0.5048], ["O", 0.1994, 0.4722, 0.5184], ["O", 0.8821, 0.3657, 0.9959], ["O", 0.877, 0.8762, 0.4429], ["O", 0.3814, 0.2816, 0.6402], ["O", 0.4064, 0.7667, 0.8962], ["La", 0.5606, 0.457, 0.825], ["O", 0.313, 0.5695, 0.9468], ["O", 0.0306, 0.7034, 0.7582], ["O", 0.5425, 0.6975, 0.9556], ["Ta", 0.2654, 0.094, 0.8346], ["La", 0.774, 0.3192, 0.537], ["O", 0.2906, 0.4993, 0.5988], ["O", 0.2266, 0.2291, 0.4748], ["O", 0.8465, 0.2818, 0.7727], ["O", 0.6093, 0.0141, 0.5535], ["Ta", 0.6401, 0.7956, 0.7888], ["O", 0.2956, 0.676, 0.6514], ["O", 0.7274, 0.5013, 0.9573], ["Ta", 0.3886, 0.6386, 0.5922], ["O", 0.8608, 0.6452, 0.8984], ["O", 0.7202, 0.2418, 0.4738], ["La", 0.7433, 0.6091, 0.619], ["O", 0.2171, 0.2307, 0.7966], ["O", 0.2662, 0.3082, 0.7184], ["O", 0.4445, 0.5685, 0.5399], ["O", 0.1956, 0.8608, 0.706], ["O", 0.5701, 0.0477, 0.6458], ["O", 0.0528, 0.1646, 0.7232], ["O", 0.2872, 0.9298, 0.8546], ["O", 0.3959, 0.0818, 0.7333], ["La", 0.0809, 0.6012, 0.9037], ["O", 0.1227, 0.2466, 0.6446], ["O", 0.6325, 0.0292, 0.8964], ["O", 0.5442, 0.7759, 0.532], ["O", 0.8443, 0.7742, 0.5809], ["O", 0.9752, 0.6125, 0.6265], ["O", 0.8741, 0.3849, 0.4383], ["La", 0.9974, 0.8672, 0.8038], ["O", 0.5179, 0.5962, 0.625], ["Ta", 0.0685, 0.2752, 0.9045], ["Ta", 0.1372, 0.5909, 0.7789], ["O", 0.1452, 0.4685, 0.6704], ["O", 0.5367, 0.5236, 0.4675], ["O", 0.4203, 0.1408, 0.8184], ["Ta", 0.0023, 0.7268, 0.5857], ["O", 0.9349, 0.4118, 0.9093], ["O", 0.2737, 0.5661, 0.7466], ["O", 0.3568, 0.3841, 0.9878], ["Ta", 0.0911, 0.3371, 0.7011], ["O", 0.0718, 0.255, 0.9635], ["O", 0.7369, 0.1933, 0.605], ["O", 0.0215, 0.7704, 0.9557], ["O", 0.565, 0.2816, 0.5565], ["O", 0.5463, 0.8285, 0.8371], ["O", 0.786, 0.8075, 0.8176], ["O", 0.474, 0.3529, 0.7672], ["O", 0.1228, 0.5856, 0.985], ["O", 0.0093, 0.5713, 0.4608], ["O", 0.3729, 0.8678, 0.9825], ["O", 0.2025, 0.9902, 0.7831], ["O", 0.1642, 0.9834, 0.9576], ["Ta", 0.7817, 0.4927, 0.901], ["O", 0.1697, 0.4078, 0.8998], ["Ta", 0.3131, 0.9266, 0.7411], ["O", 0.9941, 0.2705, 0.8453], ["O", 0.8864, 0.0124, 0.7669], ["Ta", 0.8873, 0.1524, 0.7356], ["La", 0.4023, 0.9406, 0.5273], ["O", 0.7778, 0.1444, 0.6901], ["Ta", 0.7811, 0.2984, 0.6513], ["O", 0.9715, 0.1029, 0.9115], ["La", 0.6802, 0.8078, 0.9001], ["Ta", 0.5712, 0.1286, 0.5898], ["Ta", 0.1091, 0.1515, 0.5132], ["La", 0.077, 0.4213, 0.5936], ["O", 0.228, 0.7004, 0.4667], ["O", 0.7961, 0.4578, 0.835], ["O", 0.3554, 0.8187, 0.5945], ["O", 0.198, 0.7122, 0.8219], ["Ta", 0.3634, 0.7765, 0.8393], ["O", 0.7242, 0.136, 0.9711], ["O", 0.3709, 0.8731, 0.441], ["O", 0.9171, 0.3389, 0.6898], ["O", 0.6662, 0.7919, 0.6576], ["O", 0.49, 0.2139, 0.9518], ["O", 0.4688, 0.4277, 0.8928], ["O", 0.6603, 0.4032, 0.6639], ["La", 0.3845, 0.3598, 0.5272], ["Ta", 0.5883, 0.9155, 0.6827], ["O", 0.2146, 0.2558, 0.5642], ["O", 0.8542, 0.3999, 0.6087], ["Ta", 0.4473, 0.5871, 0.9093], ["O", 0.0261, 0.0609, 0.4694], ["O", 0.199, 0.1657, 0.882], ["Ta", 0.9384, 0.3885, 0.8103], ["O", 0.8411, 0.9299, 0.9572], ["O", 0.1812, 0.0236, 0.5387], ["O", 0.0519, 0.4273, 0.7578], ["O", 0.1478, 0.7396, 0.5457], ["O", 0.3761, 0.375, 0.4417], ["La", 0.3633, 0.4855, 0.6803], ["O", 0.6287, 0.5977, 0.8846], ["Ta", 0.3581, 0.2324, 0.7621], ["O", 0.9882, 0.5778, 0.5463], ["O", 0.6152, 0.6338, 0.7796], ["O", 0.7017, 0.5465, 0.5462], ["Ta", 0.6358, 0.1769, 0.9232]]}, "definitions": "The barrier for holes is the channel's valence edge less the insulator's, and that for electrons is the insulator's conduction edge less the channel's. By our own rule, the glass's valence edge passes over one filled level for every 20 anions, which in oxides usually puts it 0.2 to 0.7 eV under the highest, and with nitrogen can put it further. Its conduction edge passes over up to as many empty levels that are spread over fewer than ten atoms.", "run_times": ["r²SCAN and HSE06 on the channel's crystal in our DFT code (8 atoms): 26 s on 16 vCPUs (Intel Xeon).", "melt, quench and vibrations of the glass with PET-MAD, 6 runs (96 atoms): 793 to 2,011 s each on 4 vCPUs (AMD EPYC, Intel Xeon).", "r²SCAN relaxation of the glass in our DFT code, 6 runs (96 atoms): 142 to 574 s each on 16 vCPUs (AMD EPYC, Intel Xeon).", "levels of the glass in our DFT code, once with HSE06 and twice with dielectric-dependent PBE0, 6 runs (96 atoms): 222 to 411 s each on 16 vCPUs (AMD EPYC, Intel Xeon).", "melt and quench of the insulator on the channel with PET-MAD, 10 runs (213 atoms): 1,100 to 1,289 s each on 16 vCPUs (AMD EPYC).", "r²SCAN relaxation of the stack in our DFT code, 10 runs (213 atoms): 117 to 407 s each on 16 vCPUs (AMD EPYC, Intel Xeon)."]}